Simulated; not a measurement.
{"material": "amorphous Si₇₆Al₂₄ oxide", "family": "silicate glasses and oxynitrides", "design": {"base": "Si", "second": "Al", "second_percent": 24, "third": null, "third_percent": 0, "fourth": null, "fourth_percent": 0, "nitrogen": 0}, "nominal_atomic_percent": {"Al": 8.33, "O": 65.28, "Si": 26.39}, "method": "One cell of this glass, which learned potentials quenched from the melt and DFT then relaxed. One cell's values scatter about the glass's. Springs kept the hot anions from pairing. So fast a quench leaves more disorder than a real glass has, and the composition may really crystallise or unmix. VASP then calculated the cells in r²SCAN+rVV10 at one k-point, without spin. A learned potential proposes how the ions follow a strain or a field, and directions in which it slides are pinned. That can leave one cell's modulus a fifth too high. The moduli are Voigt's averages, an upper bound. Neighbours are counted within 1.32 times the cation's usual distance to its three nearest anions, and their means are over the cations. The mean bond length averages each kind of bond's median. The formation energy is from the elements' crystals and molecules, with no correction. The electrons' responses are plain r²SCAN's. The spectrum is of independent electrons on a finer mesh, with the empty bands raised by HSE06's shift. Tauc's line is fitted where α is 30,000 to 200,000 per cm, and no gap is given where it ends well below the cells' lowest transitions. The index is at 633 nm, from ε∞ in a finite field, with that spectrum's dispersion.", "check_against_measurements": {"summary": "Against measurements on dense films and bulk glasses of oxides and oxynitrides, this method's mean error, and its root-mean-square error in a change, were: density 1% low and 5% (45 cases); Young's modulus 18% low and 21% (29 cases); index 1% high and 3% (34 cases); dielectric constant κ 3% low and 37% (76 cases); Tauc gap 13% low and 23% (31 cases, and 1 with no value). Over amorphous materials of all sorts, they were 1% high and 2% for 50 bond lengths, and 1% high and 13% for 53 coordination numbers. No formation energy or thermal conductivity was compared.", "properties": {"density": {"bar": "met", "least_change_taken_as_resolved": "12%"}, "Young's modulus": {"bar": "missed, with an error in a change of 21% (23% among films), against a bar of 11% and 64% for predicting no change", "least_change_taken_as_resolved": "26%"}, "refractive index": {"bar": "missed, with an error in a change of 4.1% among films, against a bar of 3.5% and 19% for predicting no change", "least_change_taken_as_resolved": "7%"}, "dielectric constant κ": {"bar": "missed, with an error in a change of 37% (45% among films), against a bar of 15% and 90% for predicting no change", "least_change_taken_as_resolved": "57%"}, "Tauc gap": {"bar": "missed, with an error in a change of 23%, against a bar of 9% and 39% for predicting no change", "least_change_taken_as_resolved": "26%"}, "mean bond length": {"bar": "missed, with an error in a change of 2.7% among films, against a bar of 2% and 22% for predicting no change", "least_change_taken_as_resolved": "4%"}, "mean coordination number": {"bar": "missed, with an error in a change of 13% (15% among films), against a bar of 10% and 69% for predicting no change", "least_change_taken_as_resolved": "17%"}}}, "atoms_in_the_cell": {"Al": 8, "O": 64, "Si": 26}, "density_g_per_cm3": 2.242, "youngs_modulus_gpa": 64.098, "mean_coordination": 3.971, "mean_bond_length_angstrom": 1.638, "formation_energy_ev_per_atom": -3.0, "static_dielectric_constant": 4.404, "refractive_index": 1.474, "tauc_gap_ev": 7.069, "bulk_modulus_gpa": 40.469, "shear_modulus_gpa": 25.929, "electronic_dielectric_constant": 2.149, "hse06_gap_between_levels_at_gamma_ev": 6.216, "failures": [], "structure_from_the_learned_potential": {"cubic_cell_side_angstrom": 11.359, "positions_angstrom": {"Al": [[3.377, 3.73, 0.079], [11.02, 8.155, 0.404], [2.182, 8.737, 1.123], [4.405, 2.486, 4.21], [11.254, 4.085, 4.407], [8.723, 7.47, 3.663], [6.927, 6.121, 9.673], [3.363, 0.469, 6.431]], "O": [[7.754, 10.577, 4.668], [9.889, 11.271, 8.875], [6.395, 9.408, 6.709], [4.894, 3.418, 0.76], [10.08, 6.869, 1.04], [5.753, 2.672, 3.196], [8.261, 2.052, 8.704], [4.509, 7.698, 7.492], [3.429, 7.762, 1.748], [5.316, 9.596, 4.363], [5.377, 9.624, 9.117], [0.503, 8.756, 1.957], [7.671, 7.453, 8.856], [2.534, 0.537, 9.451], [9.441, 0.5, 3.063], [3.962, 10.36, 7.078], [10.27, 9.354, 10.808], [6.07, 3.136, 7.718], [1.009, 4.702, 3.317], [7.752, 6.139, 0.025], [7.231, 4.082, 1.559], [2.723, 6.741, 9.109], [1.328, 7.548, 11.282], [1.784, 0.241, 5.753], [0.156, 2.646, 10.322], [0.694, 0.509, 3.308], [10.57, 2.579, 4.094], [7.95, 6.343, 2.651], [7.578, 4.584, 9.269], [8.538, 3.935, 6.932], [9.43, 9.234, 3.044], [0.526, 0.317, 11.228], [2.836, 2.784, 3.577], [9.995, 8.777, 8.226], [6.656, 1.48, 1.077], [2.459, 10.032, 0.05], [7.457, 11.16, 9.76], [5.103, 0.921, 9.548], [10.868, 4.735, 5.888], [5.566, 6.253, 1.428], [5.629, 10.567, 0.139], [9.933, 4.514, 11.077], [10.889, 2.069, 1.539], [3.39, 3.03, 9.872], [0.449, 9.583, 4.467], [4.34, 0.745, 4.901], [5.238, 6.249, 9.617], [3.715, 1.991, 7.549], [0.83, 10.001, 9.223], [10.655, 4.286, 8.463], [3.459, 5.221, 2.66], [9.355, 1.256, 10.988], [1.015, 5.119, 10.258], [9.524, 6.39, 7.283], [2.077, 3.51, 1.167], [10.463, 7.272, 3.929], [7.505, 8.015, 4.74], [7.393, 10.491, 2.064], [2.824, 10.327, 3.664], [4.916, 0.017, 2.461], [4.551, 3.486, 5.581], [3.253, 5.671, 0.11], [4.07, 4.947, 7.669], [9.931, 6.76, 9.861]], "Si": [[10.759, 1.438, 3.012], [9.223, 7.393, 8.5], [6.167, 11.345, 1.434], [5.022, 9.256, 7.577], [8.715, 0.784, 9.574], [4.626, 3.517, 7.133], [1.435, 10.899, 4.36], [6.748, 9.357, 5.144], [11.103, 4.151, 9.988], [6.099, 2.906, 1.663], [11.015, 8.68, 3.407], [9.892, 4.821, 7.13], [9.427, 6.027, 11.218], [5.883, 10.903, 9.944], [8.491, 10.615, 3.229], [4.373, 10.792, 3.848], [10.567, 9.858, 9.29], [3.963, 6.272, 1.568], [7.604, 3.428, 8.17], [7.067, 5.676, 1.535], [1.625, 10.891, 10.337], [2.043, 6.307, 10.483], [2.312, 4.006, 2.682], [10.9, 1.578, 0.011], [4.179, 6.406, 8.432], [3.69, 1.619, 9.223]]}}, "structure_relaxed_by_dft": {"cubic_cell_side_angstrom": 11.342, "positions_angstrom": {"Al": [[3.382, 3.734, 0.061], [10.997, 8.15, 0.402], [2.174, 8.723, 1.133], [4.386, 2.477, 4.193], [11.252, 4.087, 4.404], [8.713, 7.454, 3.666], [6.913, 6.129, 9.661], [3.36, 0.474, 6.423]], "O": [[7.74, 10.57, 4.668], [9.884, 11.268, 8.852], [6.387, 9.408, 6.711], [4.893, 3.404, 0.742], [10.067, 6.863, 1.045], [5.739, 2.669, 3.187], [8.238, 2.059, 8.709], [4.497, 7.687, 7.47], [3.411, 7.743, 1.766], [5.309, 9.582, 4.363], [5.352, 9.602, 9.11], [0.5, 8.749, 1.957], [7.658, 7.458, 8.844], [2.535, 0.545, 9.451], [9.42, 0.511, 3.057], [3.949, 10.346, 7.063], [10.255, 9.354, 10.788], [6.059, 3.138, 7.684], [0.999, 4.69, 3.285], [7.739, 6.131, 0.02], [7.228, 4.074, 1.548], [2.71, 6.739, 9.093], [1.322, 7.547, 11.267], [1.779, 0.252, 5.751], [0.155, 2.629, 10.304], [0.683, 0.501, 3.3], [10.562, 2.584, 4.104], [7.928, 6.347, 2.644], [7.559, 4.596, 9.241], [8.529, 3.928, 6.911], [9.42, 9.218, 3.057], [0.532, 0.308, 11.232], [2.816, 2.752, 3.551], [9.992, 8.766, 8.205], [6.655, 1.469, 1.074], [2.472, 10.011, 0.057], [7.452, 11.127, 9.737], [5.105, 0.919, 9.532], [10.893, 4.719, 5.898], [5.553, 6.235, 1.41], [5.622, 10.537, 0.141], [9.921, 4.504, 11.076], [10.875, 2.081, 1.544], [3.398, 3.043, 9.834], [0.449, 9.563, 4.476], [4.335, 0.747, 4.894], [5.223, 6.246, 9.605], [3.715, 1.981, 7.531], [0.842, 9.99, 9.208], [10.624, 4.273, 8.463], [3.462, 5.184, 2.647], [9.342, 1.239, 10.982], [1.015, 5.109, 10.242], [9.508, 6.378, 7.27], [2.076, 3.494, 1.138], [10.453, 7.244, 3.929], [7.503, 8.002, 4.749], [7.386, 10.46, 2.063], [2.815, 10.31, 3.658], [4.908, 0.016, 2.457], [4.503, 3.483, 5.561], [3.244, 5.667, 0.107], [4.05, 4.943, 7.653], [9.918, 6.752, 9.85]], "Si": [[10.74, 1.444, 3.014], [9.211, 7.386, 8.485], [6.163, 11.316, 1.433], [5.007, 9.244, 7.567], [8.702, 0.783, 9.561], [4.606, 3.513, 7.114], [1.427, 10.885, 4.36], [6.741, 9.346, 5.146], [11.087, 4.138, 9.984], [6.097, 2.896, 1.653], [11.005, 8.66, 3.413], [9.886, 4.811, 7.12], [9.413, 6.019, 11.208], [5.877, 10.878, 9.93], [8.481, 10.601, 3.23], [4.365, 10.776, 3.844], [10.559, 9.853, 9.268], [3.952, 6.256, 1.568], [7.589, 3.429, 8.153], [7.056, 5.669, 1.525], [1.631, 10.873, 10.333], [2.032, 6.303, 10.467], [2.302, 3.981, 2.657], [10.886, 1.57, 0.023], [4.165, 6.4, 8.415], [3.693, 1.619, 9.207]]}}, "run_times": ["melt and quench on the learned potential PET-MAD-S 1.6, 6 runs (98 atoms): 2,923 to 3,448 s each on 4 vCPUs (Intel Xeon).", "r²SCAN+rVV10 relaxation in VASP, 6 runs (98 atoms): 267 to 419 s each on 16 vCPUs (AMD EPYC, Intel Xeon).", "r²SCAN response to a field in VASP, 4 runs (98 atoms): 733 to 1,367 s each on 16 vCPUs (AMD EPYC, Intel Xeon).", "r²SCAN+rVV10 force constants in VASP, 4 runs (98 atoms): 367 to 685 s each on 16 vCPUs (AMD EPYC, Intel Xeon).", "r²SCAN+rVV10 elastic constants in VASP, 6 runs (98 atoms): 720 to 1,055 s each on 16 vCPUs (AMD EPYC, Intel Xeon).", "HSE06 levels in VASP, 4 runs (98 atoms): 103 to 165 s each on 16 vCPUs (AMD EPYC, Intel Xeon).", "r²SCAN optical spectrum in VASP, 4 runs (98 atoms): 388 to 696 s each on 16 vCPUs (AMD EPYC, Intel Xeon).", "r²SCAN response to a field in VASP (again, by damped steps, as the Born charges had missed their sum rule), 3 runs (98 atoms): 892 to 2,773 s each on 16 vCPUs (AMD EPYC, Intel Xeon)."]}